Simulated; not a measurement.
{"formula": "RbAl(SO4)2", "space_group": "C2/m", "property": "electric field gradients and quadrupole couplings", "method": {"name": "r²SCAN", "program": "dft", "known_error": "In our tests on 74 crystals, 83 quadrupole couplings of various elements lay typically 10% from the measured ones, and within 25% four times in five, though small ones can be far off."}, "notes": ["The gradients are for atoms at rest. Vzz is the tensor's principal value of largest size. A coupling is the size of eQVzz/h, for the isotope's tabulated quadrupole moment Q (Stone, IAEA, INDC(NDS)-0833, 2021). A site's number counts its element's sites in the structure's order.", "The remaining notes are on the crystal's structure and ground state.", "The gap in r²SCAN is typically 20 to 30% too narrow, by our tests."], "values": {"sites": {"Rb": {"Vzz_1e21_V_per_m2": -2.83, "asymmetry": 0.55, "isotope": "87Rb", "quadrupole_coupling_size_MHz": 9.12, "highest_NQR_line_MHz": 4.79}, "Al": {"Vzz_1e21_V_per_m2": 0.46, "asymmetry": 0.28, "Vzz_axis": "at 87° to its shortest bond (to O)", "isotope": "27Al", "quadrupole_coupling_size_MHz": 1.62, "highest_NQR_line_MHz": 0.479}, "S": {"Vzz_1e21_V_per_m2": -3.07, "asymmetry": 0.28, "isotope": "33S", "quadrupole_coupling_size_MHz": 5.15, "highest_NQR_line_MHz": 2.61}, "O1": {"Vzz_1e21_V_per_m2": 15.1, "asymmetry": 0.14, "isotope": "17O", "quadrupole_coupling_size_MHz": 9.36, "highest_NQR_line_MHz": 2.8}, "O2": {"Vzz_1e21_V_per_m2": 12.9, "asymmetry": 0.05, "isotope": "17O", "quadrupole_coupling_size_MHz": 7.99, "highest_NQR_line_MHz": 2.4}, "O3": {"Vzz_1e21_V_per_m2": 14.8, "asymmetry": 0.16, "isotope": "17O", "quadrupole_coupling_size_MHz": 9.18, "highest_NQR_line_MHz": 2.74}}}, "structure": {"cell": {"a": 8.043, "b": 5.035, "c": 8.182, "beta": 95.52}, "sites": [["Rb", "2a", 0, 0, 0], ["Al", "2c", 0, 0, 0.5], ["S", "4i", 0.3699, 0, 0.6866], ["O", "4i", 0.2288, 0, 0.5579], ["O", "4i", 0.32, 0, 0.8519], ["O", "8j", 0.0256, 0.2611, 0.3368]], "relaxed_in": "r²SCAN", "starting_structure": "a calculated one from the Open Quantum Materials Database"}, "ground_state": {"method": "r²SCAN", "program": "dft", "energy_above_hull_meV_per_atom": 0, "magnetic_order": "none"}, "notes_on_the_results": {"notes": ["By Löwdin's projections, Al's p orbital along the axis of Vzz holds 0.41 electrons, and the two across it 0.41 each on average. These counts move charge from anions to cations, so they compare only between sites with like neighbours, and to about 0.03 electron. In our tests an imbalance of under 0.2 electron followed the gradient poorly."]}, "run_times": {"this_property": ["r²SCAN single point with electric field gradients (12 atoms, 256 k-points): 29 s on 4 vCPUs (Intel Xeon).", "r²SCAN single point (12 atoms, 256 k-points): 37 s on 4 vCPUs (Intel Xeon).", "Together these used 4.4 vCPU-minutes."]}}